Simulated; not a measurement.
{"formula": "Ni2TiAl", "space_group": "Fm-3m", "property": "relaxed structure and ground state", "method": {"name": "optB86b-vdW", "program": "VASP 6.6.1", "in_general": "The crystal is relaxed with density functional theory in VASP, a plane-wave PAW code, using optB86b-vdW, a nonlocal van der Waals functional, with spin. DFT starts from a learned potential's guess (PET-MAD or PET-OMat) where that lies near the starting structure, and from the starting structure too where the guess goes far. A few collinear magnetic orders are tried wherever a moment survives, and the relaxation keeps the starting symmetry unless such an order lowers it. All this is at 0 K, for perfectly ordered crystals, without zero-point energy, spin–orbit coupling or a Hubbard U. VASP gives the energies, forces and stresses, and our own optimiser moves the atoms and the cell, with the stress corrected for the finite cutoff."}, "values": {"volume_Å3_per_atom": 12.57, "density_g_per_cm3": 6.35, "formation_energy_eV_per_atom": -0.635, "band_gap_eV": 0.0, "magnetic_order": "none"}, "structure": {"cell": {"a": 5.86}, "sites": [["Ni", "8c", 0.25, 0.25, 0.25], ["Ti", "4a", 0, 0, 0], ["Al", "4b", 0.5, 0.5, 0.5]], "relaxed_in": "optB86b-vdW", "starting_structure": "a calculated one from the Materials Project", "before_relaxation": {"space_group": "Fm-3m", "cell": {"a": 5.845}, "sites": [["Ni", "8c", 0.25, 0.25, 0.25], ["Ti", "4a", 0, 0, 0], ["Al", "4b", 0.5, 0.5, 0.5]]}}, "notes_on_the_results": {"notes": ["Relaxed Ni₂TiAl: space group Fm-3m, 4 atoms in the primitive cell, 12.57 Å³ per atom, 6.35 g/cm³", "Neighbours: Ni has 4 Ti at 2.54 Å, 4 Al at 2.54 Å and 6 Ni at 2.93 Å. Ti has 8 Ni at 2.54 Å and 6 Al at 2.93 Å. Al has 8 Ni at 2.54 Å and 6 Ti at 2.93 Å.", "Formation energy: −0.635 eV per atom, from ferromagnetic fcc Ni (space group Fm-3m), ω-Ti (space group P6/mmm; optB86b-vdW puts this form 11 meV per atom lower than hcp Ti) and fcc Al (space group Fm-3m).", "Magnetism: no moments. No lower state came from starting with parallel or opposed spins.", "Band gap (optB86b-vdW): none, so it is a metal. The density of states at the Fermi level, averaged over about 0.1 eV, is 0.89 per eV per atom."]}, "run_times": {"this_calculation": ["VASP, optB86b-vdW single point, 15 runs (light settings): from 29 s (4 atoms, 8×8×8 k-mesh, spin-polarised) to 2.5 min (8 atoms, 256 k-points, spin-polarised) on 16 vCPUs, summing to 19 min.", "The learned potential PET-OMat, finite-difference Hessian to precondition DFT's relaxation, 2 runs (4 atoms): 10 to 11 s each on 4 vCPUs (Intel Xeon).", "VASP, optB86b-vdW relaxation, 2 runs (4 atoms, 3 steps): 80 s (7×7×7 k-mesh) and 2.3 min (13×13×13 k-mesh) on 16 vCPUs (AMD EPYC).", "VASP, optB86b-vdW single point with band energies (4 atoms, 1,024 k-points, bands at 96 k-points): 45 s on 16 vCPUs (AMD EPYC).", "Together these used 6.3 vCPU-hours."]}}